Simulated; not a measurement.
{"formula": "ScPtZn2", "space_group": "Pmmn", "property": "plasma frequency and Fermi velocity", "method": {"name": "r²SCAN", "program": "The DFT code and BoltzTraP2 26.3.1", "known_error": "In our tests on 28 metals, its plasma frequencies missed the measured ones by 13% in the median and were mostly too high, most of all in the magnets Fe and FeSn, at 1.7 and 2.6 times the measured."}, "notes": ["BoltzTraP2 interpolated the bands from 280 irreducible k-points. The sums over the Fermi surface are at 300 K, without spin–orbit coupling. The plasma frequency is Drude's, unscreened. All electrons are taken to have one mean free path λ, which isn't calculated. Correlations that make electrons heavier are left out."], "values": {"plasma_frequency_eV": 4.25, "rms_fermi_velocity_1e5_m_per_s": 5.2, "resistivity_times_mean_free_path_1e-16_ohm_m2": 15.3, "lowest_plasma_frequency_eV": 3.85, "highest_plasma_frequency_eV": 4.5, "resistivity_times_mean_free_path_along_best_axis_1e-16_ohm_m2": 14.4, "resistivity_times_mean_free_path_along_worst_axis_1e-16_ohm_m2": 16.2}, "structure": {"origin_choice": 2, "cell": {"a": 4.539, "b": 5.809, "c": 4.726}, "sites": [["Sc", "2a", 0.25, 0.25, 0.1461], ["Pt", "2b", 0.25, 0.75, 0.1869], ["Zn", "4e", 0.25, 0.5093, 0.6631]], "relaxed_in": "r²SCAN", "starting_structure": "a calculated one from the Open Quantum Materials Database"}, "ground_state": {"method": "r²SCAN", "program": "dft", "energy_above_hull_meV_per_atom": 24, "magnetic_order": "none"}, "notes_on_the_results": {"notes": ["The plasma frequency is 4.50 eV along b, 4.38 along a and 3.85 along c, with a root mean square of 4.25. On their own k-mesh, these sums have 0.40 states per eV and atom at the Fermi level.", "The resistivity times λ is 14.4 × 10⁻¹⁶ Ω m² along b, 15.4 along a and 16.2 along c, with a harmonic mean of 15.3."]}, "run_times": {"this_property": ["r²SCAN single point with band energies (8 atoms, 360 k-points, bands at 112 k-points): 22 s on 4 vCPUs (AMD EPYC).", "r²SCAN single point with band energies, 2 runs (8 atoms, 360 k-points): 8 s (bands at 280 k-points) and 11 s (bands at 320 k-points) on 16 vCPUs (AMD EPYC).", "BoltzTraP2, band interpolation and Boltzmann transport, 2 runs (8 atoms, 4 bands): 7 s (112 irreducible k-points) and 7 s (280 irreducible k-points) on 4 vCPUs (AMD EPYC).", "Together these used 7.5 vCPU-minutes."]}}